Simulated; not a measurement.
{"formula": "C12H16ClN3O2S", "space_group": "P-1", "property": "refractive index and optical absorption", "method": {"name": "r²SCAN+rVV10 by independent particles, moved to HSE06's gap, without excitons, local fields, phonons or spin–orbit coupling", "program": "dft", "known_error": "In our tests on three crystals of molecules or rare-gas atoms the refractive index was 6 to 9% too high, partly because their relaxed cells are denser than the measured ones."}, "notes": ["Local fields, which are strong in a molecule or a molecular ion, would lower the index most along its bonds, and can halve the birefringence, though they hardly changed a carbonate's.", "The onsets rest on HSE06's gap, which is too narrow in such crystals, and leave out excitons, which lower a real edge and so take back much of that error, or reverse it. In our two tests, that gap lay 0.3 and 0.4 eV above the measured edge of absorption.", "Coordinates of k are in the reciprocal axes of the conventional cell.", "The remaining notes are on the crystal's structure and ground state.", "In a crystal of molecules, the gap in r²SCAN+rVV10 was typically 35 to 45% narrower than by G₀W₀ in our tests."], "structure": {"cell": {"a": 6.827, "b": 7.334, "c": 14.477, "alpha": 94.85, "beta": 91.39, "gamma": 114.36}, "sites": [["C", "2i", 0.0148, 0.0204, 0.2777], ["C", "2i", 0.0464, 0.9332, 0.6356], ["C", "2i", 0.0856, 0.915, 0.1227], ["C", "2i", 0.1102, 0.2997, 0.0143], ["C", "2i", 0.1141, 0.1913, 0.4306], ["C", "2i", 0.1928, 0.5682, 0.2496], ["C", "2i", 0.2328, 0.0944, 0.256], ["C", "2i", 0.2668, 0.5267, 0.1554], ["C", "2i", 0.2959, 0.7571, 0.4092], ["C", "2i", 0.3304, 0.2677, 0.4107], ["C", "2i", 0.3769, 0.7136, 0.3165], ["C", "2i", 0.3895, 0.2209, 0.3241], ["H", "2i", 0.0695, 0.6328, 0.8905], ["H", "2i", 0.0715, 0.2296, 0.4988], ["H", "2i", 0.0728, 0.6301, 0.2408], ["H", "2i", 0.1115, 0.4262, 0.28], ["H", "2i", 0.2141, 0.9914, 0.62], ["H", "2i", 0.1841, 0.8268, 0.3993], ["H", "2i", 0.2238, 0.8405, 0.0091], ["H", "2i", 0.2107, 0.6183, 0.4414], ["H", "2i", 0.3488, 0.6676, 0.1239], ["H", "2i", 0.3838, 0.4613, 0.162], ["H", "2i", 0.4273, 0.8592, 0.4581], ["H", "2i", 0.455, 0.3629, 0.4627], ["H", "2i", 0.4537, 0.6798, 0.9636], ["H", "2i", 0.4601, 0.8541, 0.285], ["H", "2i", 0.4858, 0.8379, 0.8958], ["H", "2i", 0.4952, 0.6505, 0.3269], ["O", "2i", 0.2866, 0.3255, 0.9846], ["O", "2i", 0.38, 0.7532, 0.9363], ["N", "2i", 0.083, 0.3871, 0.0952], ["N", "2i", 0.0803, 0.8282, 0.0358], ["N", "2i", 0.2688, 0.0324, 0.1685], ["S", "2i", 0.1489, 0.1279, 0.8185], ["Cl", "2i", 0.3411, 0.6786, 0.6995]], "relaxed_in": "r²SCAN+rVV10", "starting_structure": "a measured one from the Crystallography Open Database"}, "values": {"refractive_index_at_long_wavelengths": 1.79, "electronic_permittivity": 3.21, "refractive_index_at_589_nm": 1.85, "refractive_index_at_589_nm_by_polarisation": {"at 21° from b": 1.55, "at 26° from a": 1.91, "at 33° from c": 2.04}, "birefringence_at_long_wavelengths": 0.416, "birefringence_at_589_nm": 0.49, "abbe_number": 20, "onset_of_direct_absorption_at_1_per_μm_eV": 4.31, "onset_above_band_gap_eV": 0.1, "onset_of_direct_absorption_at_10_per_μm_eV": 4.41, "direct_absorption_at_589_nm_per_μm": 0, "efficiency_of_an_ideal_solar_cell_0.5_μm_thick_by_direct_absorption_percent": 0.0}, "ground_state": {"method": "r²SCAN+rVV10", "program": "dft", "energy_above_hull_meV_per_atom": 173, "magnetic_order": "none"}, "notes_on_the_results": {"notes": ["Every transition is moved up by 0.73 eV, which makes the least direct gap 4.24 eV, as in HSE06. The band gap in HSE06 is 4.22 eV, and without phonons nothing is absorbed between the two.", "The transition across r²SCAN+rVV10's least direct gap, at the zone-boundary point k = (0, 0.5, 0), is forbidden or nearly so: its Kane energy 2|p|²/m is under 0.01 eV. The first transition at that point whose mean Kane energy is 1 eV or more lies 0.28 eV higher.", "Some polarisation reaches 1 per μm at 4.28 eV, and at 4.88 eV all of them do, a spread of 0.60 eV. The first polarisation lies at 40° from c and the last at 31° from b, 78° apart.", "Up to 11 eV, the mean ε₂, smoothed by 0.1 eV, has peaks of 6.3 at 4.6 eV, 1.1 at 6.2 eV, 1.7 at 7.0 eV and 1.9 at 7.6 eV.", "The remaining notes are on the crystal's structure and ground state.", "Its volume ends 8% smaller than in the measured structure from which it began. The calculation leaves out thermal and zero-point expansion."]}, "run_times": {"this_property": ["HSE06 single point with band energies (70 atoms, 12 k-points, bands at 8 k-points): 31 s on 32 vCPUs (Intel Xeon).", "r²SCAN+rVV10 single point with independent-particle optics (70 atoms, 32 k-points, 16-point k-mesh for the optics, 267 bands, k·p interpolation between the k-points): 1.8 min on 16 vCPUs (Intel Xeon).", "r²SCAN+rVV10 single point with independent-particle optics (70 atoms, 32 k-points, 1 k-point for the optics, 104 empty bands): 45 s on 16 vCPUs (Intel Xeon).", "Together these used 58 vCPU-minutes."]}}